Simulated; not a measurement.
{"formula": "SrPt3Sn2", "space_group": "P6/mmm", "property": "Mössbauer parameters", "of": {"nucleus": "119Sn"}, "method": {"name": "r²SCAN", "program": "dft", "known_error": "In our tests its isomer shifts missed 27 measured ones by 0.12 mm/s on average, and its splittings were typically a quarter off, and too large for tin(II)."}, "notes": ["The parameters are for atoms at rest. Velocities are for the γ ray of 23.87 keV. The splitting has the sign of eQVzz, for the excited level's tabulated quadrupole moment Q of −132 mb (Stone, IAEA, INDC(NDS)-0833, 2021).", "The isomer shift is against CaSnO₃ or SnO₂, from the density at the nucleus by a straight line that is fitted to the measured shifts of 27 sites. How well it ranks similar crystals hasn't been tested.", "Spin–orbit coupling is left out, which can move the gradients at and beside Pt and Sn. In our tests it moved some heavy elements' by next to nothing, and Bi's in Bi₂Se₃ by over half."], "structure": {"cell": {"a": 5.927, "c": 4.199}, "sites": [["Sr", "1a", 0, 0, 0], ["Pt", "3g", 0.5, 0, 0.5], ["Sn", "2c", "1/3", "2/3", 0]], "relaxed_in": "r²SCAN", "starting_structure": "a calculated one from the Alexandria database"}, "values": {"sites": {"Sn": {"isomer_shift_mm_per_s": 1.52, "quadrupole_splitting_mm_per_s": 1.14, "Vzz_1e21_V_per_m2": -13.8, "asymmetry": 0, "Vzz_axis": "along c"}}}, "ground_state": {"method": "r²SCAN", "program": "dft", "energy_above_hull_meV_per_atom": 125, "magnetic_order": "none"}, "notes_on_the_results": {"notes": ["By Löwdin's projections, Sn's valence shell holds 1.32 s and 2.81 p electrons, of which the p orbital along the axis of Vzz holds 1.02 electrons, and the two across it 0.90 each on average. These counts move charge from anions to cations, so they compare only between sites with like neighbours, and to about 0.03 electron. In our tests an imbalance of under 0.2 electron followed the gradient poorly. In a few test crystals an s electron was worth about +3.6 mm/s of shift, and a p electron −0.4."]}, "run_times": {"this_property": ["r²SCAN single point with electric field gradients (6 atoms, 3,920 k-points): 11 s on 16 vCPUs (Intel Xeon).", "r²SCAN single point with electric field gradients (6 atoms, 1,815 k-points): 29 s on 4 vCPUs (Intel Xeon).", "r²SCAN single point (6 atoms, 972 k-points): 26 s on 4 vCPUs (Intel Xeon).", "Together these used 6.6 vCPU-minutes."]}}